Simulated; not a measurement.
{"series": "Fluorite oxides with 4 Sc on cation sites and 2 Mo on cation sites, in a cell of 32 formula units, stress-free", "what_changes": "the host", "about": "These values are gathered from the members' own records, and the series may have further members that aren't given here. A pair of members is compared in the methods that have both. The methods disagree on it if two put it in opposite orders, each by more than any stated margin, and it's otherwise too close to tell if one is within that margin. Signs are counted likewise. A percentage is null where the mean size is within the margin. Agreement between methods doesn't show that they're right.", "quantities": [{"quantity": "the monoclinic (P2₁/c) phase's energy over the polar phase's, in meV per formula unit", "methods_and_checks": ["DFT, from structures that the learned potential PET-MAD proposed. Each semilocal functional has its own relaxations, and any other method is a single point on those of r²SCAN+rVV10. The nearest checks against measurements follow, for r²SCAN+rVV10. The tetragonal phase's energy over the monoclinic's at 0 K, against the heats of that change in hot HfO2 and ZrO2: 28% too high on 2 values (mark 30%); the change is 98% off. This missed our marks. Whether the dopants with which one lab found a high remanent polarisation (Y, La, Sr, Ba, Nd, Sm and Er) favour polar over monoclinic HfO2, at 6.25%, more than those with a low one (Al, Ga, In, Mg, Co and Ni): 42 of 42 pairs go the right way. This met our marks. The order within either group wasn't tested. Which way HfO2's phases move with more Y, Sr, Ba, Mg or Ce, against experiment: 5 of 6 go the right way. This met our marks. The wrong one is Mg's."], "members": [{"member": "Hf0.5Zr0.5O2", "r²SCAN+rVV10": -41.1, "r²SCAN": -53.9, "PBEsol": -58.4, "LDA": -50.5, "HSE06": -60.8}, {"member": "HfO2", "r²SCAN+rVV10": -48.0, "r²SCAN": -61.5, "PBEsol": -64.0, "LDA": -56.9, "HSE06": -66.5}, {"member": "ZrO2", "r²SCAN+rVV10": -37.0, "r²SCAN": -49.1, "PBEsol": -55.1, "LDA": -46.6, "HSE06": -57.3}], "agreement": {"margin": 2.0, "all methods": {"on_each_member's_sign": {"agree": 3, "disagree": 0}, "on_each_pair's_order": {"agree": 3, "disagree": 0}}, "r²SCAN against r²SCAN+rVV10": {"on_each_member's_sign": {"agree": 3, "disagree": 0}, "on_each_pair's_order": {"agree": 3, "disagree": 0}, "mean_difference": -12.8, "mean_absolute_difference_as_percent_of_the_mean_size": 30.5, "mean_absolute_difference_in_changes_between_members_as_percent_of_their_mean_size": 12.7}, "PBEsol against r²SCAN+rVV10": {"on_each_member's_sign": {"agree": 3, "disagree": 0}, "on_each_pair's_order": {"agree": 3, "disagree": 0}, "mean_difference": -17.1, "mean_absolute_difference_as_percent_of_the_mean_size": 40.8, "mean_absolute_difference_in_changes_between_members_as_percent_of_their_mean_size": 19.1}, "LDA against r²SCAN+rVV10": {"on_each_member's_sign": {"agree": 3, "disagree": 0}, "on_each_pair's_order": {"agree": 3, "disagree": 0}, "mean_difference": -9.3, "mean_absolute_difference_as_percent_of_the_mean_size": 22.1, "mean_absolute_difference_in_changes_between_members_as_percent_of_their_mean_size": 6.4}, "HSE06 against r²SCAN+rVV10": {"on_each_member's_sign": {"agree": 3, "disagree": 0}, "on_each_pair's_order": {"agree": 3, "disagree": 0}, "mean_difference": -19.5, "mean_absolute_difference_as_percent_of_the_mean_size": 46.4, "mean_absolute_difference_in_changes_between_members_as_percent_of_their_mean_size": 16.4}}}, {"quantity": "the tetragonal (P4₂/nmc) phase's energy over the polar phase's, in meV per formula unit", "methods_and_checks": ["DFT, from structures that the learned potential PET-MAD proposed. Each semilocal functional has its own relaxations, and any other method is a single point on those of r²SCAN+rVV10. The nearest checks against measurements follow, for r²SCAN+rVV10. The tetragonal phase's energy over the monoclinic's at 0 K, against the heats of that change in hot HfO2 and ZrO2: 28% too high on 2 values (mark 30%); the change is 98% off. This missed our marks. Whether the dopants with which one lab found a high remanent polarisation (Y, La, Sr, Ba, Nd, Sm and Er) favour polar over monoclinic HfO2, at 6.25%, more than those with a low one (Al, Ga, In, Mg, Co and Ni): 42 of 42 pairs go the right way. This met our marks. The order within either group wasn't tested. Which way HfO2's phases move with more Y, Sr, Ba, Mg or Ce, against experiment: 5 of 6 go the right way. This met our marks. The wrong one is Mg's."], "members": [{"member": "Hf0.5Zr0.5O2", "r²SCAN+rVV10": 12.6, "r²SCAN": 14.2, "PBEsol": 12.4, "LDA": 6.1, "HSE06": 6.9}, {"member": "HfO2", "note": "Its own record lists a doubt. The cell that is listed as tetragonal is so only on average. It has distorted with the cell's own period, and only 42% of the Hf and Zr that could have eight bonds keep them. An undistorted tetragonal phase would lie higher.", "r²SCAN+rVV10": 26.9, "r²SCAN": 27.3, "PBEsol": 23.7, "LDA": 21.9, "HSE06": 15.8}, {"member": "ZrO2", "r²SCAN+rVV10": -6.6, "r²SCAN": -3.5, "PBEsol": -4.3, "LDA": -15.7, "HSE06": -7.3}], "agreement": {"margin": 2.0, "all methods": {"on_each_member's_sign": {"agree": 3, "disagree": 0}, "on_each_pair's_order": {"agree": 3, "disagree": 0}}, "r²SCAN against r²SCAN+rVV10": {"on_each_member's_sign": {"agree": 3, "disagree": 0}, "on_each_pair's_order": {"agree": 3, "disagree": 0}, "mean_difference": 1.7, "mean_absolute_difference_as_percent_of_the_mean_size": 11.1, "mean_absolute_difference_in_changes_between_members_as_percent_of_their_mean_size": 8.1}, "PBEsol against r²SCAN+rVV10": {"on_each_member's_sign": {"agree": 3, "disagree": 0}, "on_each_pair's_order": {"agree": 3, "disagree": 0}, "mean_difference": -0.367, "mean_absolute_difference_as_percent_of_the_mean_size": 12.4, "mean_absolute_difference_in_changes_between_members_as_percent_of_their_mean_size": 16.4}, "LDA against r²SCAN+rVV10": {"on_each_member's_sign": {"agree": 3, "disagree": 0}, "on_each_pair's_order": {"agree": 3, "disagree": 0}, "mean_difference": -6.87, "mean_absolute_difference_as_percent_of_the_mean_size": 44.7, "mean_absolute_difference_in_changes_between_members_as_percent_of_their_mean_size": 12.2}, "HSE06 against r²SCAN+rVV10": {"on_each_member's_sign": {"agree": 3, "disagree": 0}, "on_each_pair's_order": {"agree": 3, "disagree": 0}, "mean_difference": -5.83, "mean_absolute_difference_as_percent_of_the_mean_size": 38.0, "mean_absolute_difference_in_changes_between_members_as_percent_of_their_mean_size": 31.0}}}, {"quantity": "the polar phase's gap, in eV", "methods_and_checks": ["DFT, from structures that the learned potential PET-MAD proposed. Each semilocal functional has its own relaxations, and any other method is a single point on those of r²SCAN+rVV10. The gap counts a defect's level. The nearest checks against measurements follow. The HSE06 gap, against a film of Hf0.5Zr0.5O2: 6% too high on 1 value (mark 10%). This met our marks."], "members": [{"member": "Hf0.5Zr0.5O2", "r²SCAN+rVV10": 2.06, "r²SCAN": 2.1, "PBEsol": 1.79, "LDA": 1.75, "HSE06": 3.03}, {"member": "HfO2", "r²SCAN+rVV10": 1.99, "r²SCAN": 2.03, "PBEsol": 1.73, "LDA": 1.69, "HSE06": 2.95}, {"member": "ZrO2", "r²SCAN+rVV10": 2.1, "r²SCAN": 2.14, "PBEsol": 1.83, "LDA": 1.78, "HSE06": 3.06}], "agreement": {"margin": 0.03, "all methods": {"on_each_member's_sign": {"agree": 3, "disagree": 0}, "on_each_pair's_order": {"agree": 2, "disagree": 0, "too_close_to_tell": 1}}, "r²SCAN against r²SCAN+rVV10": {"on_each_member's_sign": {"agree": 3, "disagree": 0}, "on_each_pair's_order": {"agree": 3, "disagree": 0}, "mean_difference": 0.04, "mean_absolute_difference_as_percent_of_the_mean_size": 2.0, "mean_absolute_difference_in_changes_between_members_as_percent_of_their_mean_size": 0.0}, "PBEsol against r²SCAN+rVV10": {"on_each_member's_sign": {"agree": 3, "disagree": 0}, "on_each_pair's_order": {"agree": 3, "disagree": 0}, "mean_difference": -0.267, "mean_absolute_difference_as_percent_of_the_mean_size": 13.0, "mean_absolute_difference_in_changes_between_members_as_percent_of_their_mean_size": 9.1}, "LDA against r²SCAN+rVV10": {"on_each_member's_sign": {"agree": 3, "disagree": 0}, "on_each_pair's_order": {"agree": 2, "disagree": 0, "too_close_to_tell": 1}, "mean_difference": -0.31, "mean_absolute_difference_as_percent_of_the_mean_size": 15.1, "mean_absolute_difference_in_changes_between_members_as_percent_of_their_mean_size": 18.2}, "HSE06 against r²SCAN+rVV10": {"on_each_member's_sign": {"agree": 3, "disagree": 0}, "on_each_pair's_order": {"agree": 2, "disagree": 0, "too_close_to_tell": 1}, "mean_difference": 0.963, "mean_absolute_difference_as_percent_of_the_mean_size": 47.0, "mean_absolute_difference_in_changes_between_members_as_percent_of_their_mean_size": 9.1}}}, {"quantity": "the barrier to uniform reversal by the tetragonal structure, in meV per formula unit", "methods_and_checks": ["DFT, from structures that the learned potential PET-MAD proposed. Each semilocal functional has its own relaxations, and any other method is a single point on those of r²SCAN+rVV10. A barrier is its top over the starting state, so it leaves out the larger climb from any lower structure on the way. Barriers have no measured values. The nearest checks against measurements follow, for r²SCAN+rVV10. The steepest slope of a uniform reversal's energy against its polarisation, on the route where it's least, against the coercive fields along c of (111) HfO2 films with Ce, Y or Zr: 7.7 times as large on 5 values (mark 50%). This missed our marks. Films switch by nuclei and moving walls."], "members": [{"member": "Hf0.5Zr0.5O2", "r²SCAN+rVV10": 35.3, "r²SCAN": 31.5, "PBEsol": 35.7, "LDA": 37.7, "HSE06": 26.2}, {"member": "HfO2", "r²SCAN+rVV10": 53.0, "r²SCAN": 48.4, "PBEsol": 50.5, "LDA": 55.7, "HSE06": 39.5}, {"member": "ZrO2", "r²SCAN+rVV10": 21.0, "r²SCAN": 17.6, "PBEsol": 22.3, "LDA": 23.9, "HSE06": 14.0}], "agreement": {"margin": 2.0, "all methods": {"on_each_member's_sign": {"agree": 3, "disagree": 0}, "on_each_pair's_order": {"agree": 3, "disagree": 0}}, "r²SCAN against r²SCAN+rVV10": {"on_each_member's_sign": {"agree": 3, "disagree": 0}, "on_each_pair's_order": {"agree": 3, "disagree": 0}, "mean_difference": -3.93, "mean_absolute_difference_as_percent_of_the_mean_size": 10.8, "mean_absolute_difference_in_changes_between_members_as_percent_of_their_mean_size": 3.8}, "PBEsol against r²SCAN+rVV10": {"on_each_member's_sign": {"agree": 3, "disagree": 0}, "on_each_pair's_order": {"agree": 3, "disagree": 0}, "mean_difference": -0.267, "mean_absolute_difference_as_percent_of_the_mean_size": 3.8, "mean_absolute_difference_in_changes_between_members_as_percent_of_their_mean_size": 11.9}, "LDA against r²SCAN+rVV10": {"on_each_member's_sign": {"agree": 3, "disagree": 0}, "on_each_pair's_order": {"agree": 3, "disagree": 0}, "mean_difference": 2.67, "mean_absolute_difference_as_percent_of_the_mean_size": 7.3, "mean_absolute_difference_in_changes_between_members_as_percent_of_their_mean_size": 1.6}, "HSE06 against r²SCAN+rVV10": {"on_each_member's_sign": {"agree": 3, "disagree": 0}, "on_each_pair's_order": {"agree": 3, "disagree": 0}, "mean_difference": -9.87, "mean_absolute_difference_as_percent_of_the_mean_size": 27.1, "mean_absolute_difference_in_changes_between_members_as_percent_of_their_mean_size": 20.3}}}, {"quantity": "the barrier to uniform reversal across the cation planes, in meV per formula unit", "methods_and_checks": ["DFT, from structures that the learned potential PET-MAD proposed. Each semilocal functional has its own relaxations, and any other method is a single point on those of r²SCAN+rVV10. A barrier is its top over the starting state, so it leaves out the larger climb from any lower structure on the way. Barriers have no measured values. The nearest checks against measurements follow, for r²SCAN+rVV10. The steepest slope of a uniform reversal's energy against its polarisation, on the route where it's least, against the coercive fields along c of (111) HfO2 films with Ce, Y or Zr: 7.7 times as large on 5 values (mark 50%). This missed our marks. Films switch by nuclei and moving walls."], "members": [{"member": "Hf0.5Zr0.5O2", "r²SCAN+rVV10": 158.1, "r²SCAN": 172.4, "PBEsol": 158.3, "LDA": 152.6, "HSE06": 192.5}, {"member": "HfO2", "r²SCAN+rVV10": 172.2, "r²SCAN": 187.0, "PBEsol": 171.3, "LDA": 162.2, "HSE06": 205.5}, {"member": "ZrO2", "r²SCAN+rVV10": 141.6, "r²SCAN": 155.7, "PBEsol": 143.1, "LDA": 137.2, "HSE06": 177.6}], "agreement": {"margin": 2.0, "all methods": {"on_each_member's_sign": {"agree": 3, "disagree": 0}, "on_each_pair's_order": {"agree": 3, "disagree": 0}}, "r²SCAN against r²SCAN+rVV10": {"on_each_member's_sign": {"agree": 3, "disagree": 0}, "on_each_pair's_order": {"agree": 3, "disagree": 0}, "mean_difference": 14.4, "mean_absolute_difference_as_percent_of_the_mean_size": 9.2, "mean_absolute_difference_in_changes_between_members_as_percent_of_their_mean_size": 2.3}, "PBEsol against r²SCAN+rVV10": {"on_each_member's_sign": {"agree": 3, "disagree": 0}, "on_each_pair's_order": {"agree": 3, "disagree": 0}, "mean_difference": 0.267, "mean_absolute_difference_as_percent_of_the_mean_size": 0.6, "mean_absolute_difference_in_changes_between_members_as_percent_of_their_mean_size": 7.8}, "LDA against r²SCAN+rVV10": {"on_each_member's_sign": {"agree": 3, "disagree": 0}, "on_each_pair's_order": {"agree": 3, "disagree": 0}, "mean_difference": -6.63, "mean_absolute_difference_as_percent_of_the_mean_size": 4.2, "mean_absolute_difference_in_changes_between_members_as_percent_of_their_mean_size": 18.3}, "HSE06 against r²SCAN+rVV10": {"on_each_member's_sign": {"agree": 3, "disagree": 0}, "on_each_pair's_order": {"agree": 3, "disagree": 0}, "mean_difference": 34.6, "mean_absolute_difference_as_percent_of_the_mean_size": 22.0, "mean_absolute_difference_in_changes_between_members_as_percent_of_their_mean_size": 8.8}}}, {"quantity": "the barrier on the lowest free path found, in meV per formula unit", "methods_and_checks": ["DFT, from structures that the learned potential PET-MAD proposed. Each semilocal functional has its own relaxations, and any other method is a single point on those of r²SCAN+rVV10. A barrier is its top over the starting state, so it leaves out the larger climb from any lower structure on the way. On a free path the rows of atoms needn't reverse in step, so its barrier depends on the cell's size. The main method is r²SCAN+rVV10. The other methods have only the saddle that is highest in the main one. Barriers have no measured values. The nearest checks against measurements follow, for r²SCAN+rVV10. The steepest slope of a uniform reversal's energy against its polarisation, on the route where it's least, against the coercive fields along c of (111) HfO2 films with Ce, Y or Zr: 7.7 times as large on 5 values (mark 50%). This missed our marks. Films switch by nuclei and moving walls."], "members": [{"member": "Hf0.5Zr0.5O2", "note": "Its own record lists a doubt. On the free path HSE06 has only a point at the r²SCAN+rVV10 top, and is much lower there. Its own top may lie elsewhere on that path and be higher.", "r²SCAN+rVV10": 26.4, "r²SCAN": 23.2, "PBEsol": 25.0, "LDA": 27.5, "HSE06": 18.0}, {"member": "HfO2", "note": "Its own record lists a doubt. On the free path HSE06 has only a point at the r²SCAN+rVV10 top, and is much lower there. Its own top may lie elsewhere on that path and be higher. The free path's top lies at 0.76 eV a cell in PET-MAD and 1.28 in r²SCAN+rVV10, where an atom has moved 0.39 Å from the path. So the search is a poor guide here, and it wasn't tested that this saddle still joins the two states.", "r²SCAN+rVV10": 40.1, "r²SCAN": 35.1, "PBEsol": 36.0, "LDA": 41.1}, {"member": "ZrO2", "note": "Its own record lists a doubt. On the free path HSE06 has only a point at the r²SCAN+rVV10 top, and is much lower there. Its own top may lie elsewhere on that path and be higher.", "r²SCAN+rVV10": 14.1, "r²SCAN": 10.6, "PBEsol": 14.8, "LDA": 17.8, "HSE06": 6.1}]}, {"quantity": "the polarisation that reverses by the tetragonal structure, in μC/cm²", "methods_and_checks": ["DFT, from structures that the learned potential PET-MAD proposed. Each semilocal functional has its own relaxations, and any other method is a single point on those of r²SCAN+rVV10. The nearest checks against measurements follow, for r²SCAN+rVV10. The polarisation by the tetragonal route, against spontaneous ones inferred from Y-doped HfO2 films: 12% off on 3 values (mark 20%). This met our marks. That polarisation, against √3 times the remanent one of (111) HfO2 films with Ce, Y or Zr: 2.1 times as large on 5 values (mark 20%); the changes are 46% off; 2 of 2 go the right way. This missed our marks. A remanent value counts only the part of a film that is polar and switches."], "members": [{"member": "Hf0.5Zr0.5O2", "r²SCAN+rVV10": 49.8, "r²SCAN": 46.5, "PBEsol": 50.4, "LDA": 54.0}, {"member": "HfO2", "r²SCAN+rVV10": 50.6, "r²SCAN": 47.5, "PBEsol": 50.8, "LDA": 54.5}, {"member": "ZrO2", "r²SCAN+rVV10": 48.9, "r²SCAN": 43.9, "PBEsol": 49.9, "LDA": 53.6}], "agreement": {"margin": 0.3, "all methods": {"on_each_member's_sign": {"agree": 3, "disagree": 0}, "on_each_pair's_order": {"agree": 3, "disagree": 0}}, "r²SCAN against r²SCAN+rVV10": {"on_each_member's_sign": {"agree": 3, "disagree": 0}, "on_each_pair's_order": {"agree": 3, "disagree": 0}, "mean_difference": -3.8, "mean_absolute_difference_as_percent_of_the_mean_size": 7.6, "mean_absolute_difference_in_changes_between_members_as_percent_of_their_mean_size": 111.8}, "PBEsol against r²SCAN+rVV10": {"on_each_member's_sign": {"agree": 3, "disagree": 0}, "on_each_pair's_order": {"agree": 3, "disagree": 0}, "mean_difference": 0.6, "mean_absolute_difference_as_percent_of_the_mean_size": 1.2, "mean_absolute_difference_in_changes_between_members_as_percent_of_their_mean_size": 47.1}, "LDA against r²SCAN+rVV10": {"on_each_member's_sign": {"agree": 3, "disagree": 0}, "on_each_pair's_order": {"agree": 3, "disagree": 0}, "mean_difference": 4.27, "mean_absolute_difference_as_percent_of_the_mean_size": 8.6, "mean_absolute_difference_in_changes_between_members_as_percent_of_their_mean_size": 47.1}}}, {"quantity": "the polarisation that reverses across the cation planes, in μC/cm²", "methods_and_checks": ["DFT, from structures that the learned potential PET-MAD proposed. Each semilocal functional has its own relaxations, and any other method is a single point on those of r²SCAN+rVV10. The nearest checks against measurements follow, for r²SCAN+rVV10. The polarisation by the tetragonal route, against spontaneous ones inferred from Y-doped HfO2 films: 12% off on 3 values (mark 20%). This met our marks. That polarisation, against √3 times the remanent one of (111) HfO2 films with Ce, Y or Zr: 2.1 times as large on 5 values (mark 20%); the changes are 46% off; 2 of 2 go the right way. This missed our marks. A remanent value counts only the part of a film that is polar and switches."], "members": [{"member": "Hf0.5Zr0.5O2", "r²SCAN+rVV10": 71.6, "r²SCAN": 73.8, "PBEsol": 71.4, "LDA": 70.3}, {"member": "HfO2", "r²SCAN+rVV10": 71.6, "r²SCAN": 73.6, "PBEsol": 71.5, "LDA": 70.3}, {"member": "ZrO2", "r²SCAN+rVV10": 71.3, "r²SCAN": 73.8, "PBEsol": 71.1, "LDA": 69.8}], "agreement": {"margin": 0.3, "all methods": {"on_each_member's_sign": {"agree": 3, "disagree": 0}, "on_each_pair's_order": {"agree": 0, "disagree": 0, "too_close_to_tell": 3}}, "r²SCAN against r²SCAN+rVV10": {"on_each_member's_sign": {"agree": 3, "disagree": 0}, "on_each_pair's_order": {"agree": 0, "disagree": 0, "too_close_to_tell": 3}, "mean_difference": 2.23, "mean_absolute_difference_as_percent_of_the_mean_size": 3.1, "mean_absolute_difference_in_changes_between_members_as_percent_of_their_mean_size": null}, "PBEsol against r²SCAN+rVV10": {"on_each_member's_sign": {"agree": 3, "disagree": 0}, "on_each_pair's_order": {"agree": 0, "disagree": 0, "too_close_to_tell": 3}, "mean_difference": -0.167, "mean_absolute_difference_as_percent_of_the_mean_size": 0.2, "mean_absolute_difference_in_changes_between_members_as_percent_of_their_mean_size": null}, "LDA against r²SCAN+rVV10": {"on_each_member's_sign": {"agree": 3, "disagree": 0}, "on_each_pair's_order": {"agree": 0, "disagree": 0, "too_close_to_tell": 3}, "mean_difference": -1.37, "mean_absolute_difference_as_percent_of_the_mean_size": 1.9, "mean_absolute_difference_in_changes_between_members_as_percent_of_their_mean_size": null}}}]}